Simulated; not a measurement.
{"formula": "SrNb2O6", "space_group": "C2/m", "property": "Seebeck coefficient against doping and temperature", "of": {"carriers": "electrons"}, "method": {"name": "Boltzmann equation at a constant relaxation time, on HSE06's bands with spin–orbit coupling, as our own script fitted them to its levels and r²SCAN's", "program": "The DFT code and BoltzTraP2 26.3.1", "known_error": "In our only tests with gaps over 1 eV in r²SCAN, on three oxides and TiCoSb, whose gaps reach 2.2 eV, it fell short of all 14 measured coefficients, typically by a third."}, "notes": ["BoltzTraP2 interpolated the bands from 402 k-points that symmetry leaves distinct, and misses further points near the edges by about 1 meV.", "Each mass is that of one parabolic band with as many electrons and the same conductivity or Seebeck coefficient.", "The values without an axis are for grains of all orientations side by side. In so low a symmetry the axes are the conductivity's principal ones, which are found anew at each doping and temperature.", "While one sign of carrier conducts, the coefficient depends on how the relaxation time changes with energy, and not on its length. The second set of values has scattering in proportion to the density of states, which in doped crystals missed measurements by more, nearly always falling short, and sometimes had the wrong sign.", "Doping only moves the Fermi level in the static crystal's bands, which is crude at 10²¹ per cm³. Phonon drag and polarons are left out, and whether the crystal can be so doped or so heated isn't calculated.", "The remaining notes are on the crystal's structure and ground state.", "In a wide-gap oxide of Ti, V, Nb, Ta, Mo or W, the gap in r²SCAN is typically 0 to 15% below the measured edge of absorption, by our tests."], "caution": "Some of these results are doubtful; see the notes after them.", "structure": {"cell": {"a": 9.989, "b": 3.868, "c": 7.539, "beta": 114.58}, "sites": [["Sr", "2a", 0, 0, 0], ["Nb", "4i", 0.1776, 0, 0.6214], ["O", "4i", 0.0153, 0, 0.6775], ["O", "4i", 0.3, 0, 0.4342], ["O", "4i", 0.3266, 0, 0.8626]], "relaxed_in": "r²SCAN", "starting_structure": "a calculated one from the Alexandria database"}, "values": {"net_doping_per_cm3": [1e+18, 1e+19, 1e+20, 1e+21], "seebeck_coefficient_microvolt_per_K": {"300 K": [-558, -361, -175, -56], "600 K": [-656, -459, -266, -113], "900 K": [-720, -522, -326, -153]}, "seebeck_coefficient_with_scattering_by_density_of_states_microvolt_per_K": {"300 K": [-502, -306, -127, -31], "600 K": [-593, -395, -204, -49], "900 K": [-648, -450, -254, -78]}, "seebeck_coefficient_by_axis_microvolt_per_K": {"best conducting": {"300 K": [-560, -364, -179, -62], "600 K": [-665, -468, -275, -124], "900 K": [-731, -532, -337, -162]}, "second": {"300 K": [-551, -354, -167, -38], "600 K": [-635, -437, -242, -79], "900 K": [-688, -490, -294, -117]}, "third": {"300 K": [-554, -357, -170, -30], "600 K": [-636, -438, -243, -74], "900 K": [-689, -491, -295, -120]}}, "conductivity_over_relaxation_time_1e18_per_ohm_m_s": {"300 K": [0.024, 0.24, 2.3, 19], "600 K": [0.021, 0.21, 2.1, 18], "900 K": [0.018, 0.18, 1.8, 15]}, "conductivity_over_relaxation_time_by_axis_1e18_per_ohm_m_s": {"best conducting": {"300 K": [0.049, 0.49, 4.8, 42], "600 K": [0.045, 0.45, 4.5, 41], "900 K": [0.041, 0.4, 4.0, 36]}, "second": {"300 K": [0.018, 0.18, 1.7, 11], "600 K": [0.015, 0.15, 1.4, 9.7], "900 K": [0.011, 0.11, 1.1, 7.7]}, "third": {"300 K": [0.0047, 0.046, 0.45, 2.7], "600 K": [0.0038, 0.038, 0.37, 2.4], "900 K": [0.0029, 0.029, 0.28, 2.0]}}, "fermi_level_above_the_conduction_band_bottom_eV": {"300 K": [-0.1, -0.04, 0.03, 0.19], "600 K": [-0.27, -0.15, -0.02, 0.17], "900 K": [-0.46, -0.28, -0.09, 0.13]}, "conductivity_mass_in_electron_masses": {"300 K": [1.2, 1.2, 1.2, 1.5], "600 K": [1.3, 1.3, 1.4, 1.6], "900 K": [1.6, 1.6, 1.6, 1.8]}, "seebeck_mass_in_electron_masses": {"300 K": [1.6, 1.6, 1.7, 1.9], "600 K": [1.8, 1.8, 1.8, 2.1], "900 K": [1.9, 1.9, 1.9, 2.1]}, "highest_power_factor_over_relaxation_time_1e10_W_per_m_K2_s": {"300 K": 7.4, "600 K": 23, "900 K": 36}, "doping_at_that_power_factor_per_cm3": {"300 K": 2e+20, "600 K": 1e+21, "900 K": 1e+21}, "seebeck_coefficient_at_that_power_factor_microvolt_per_K": {"300 K": -138, "600 K": -113, "900 K": -153}, "gap_of_these_bands_eV": 5.2}, "ground_state": {"method": "r²SCAN", "program": "dft", "energy_above_hull_meV_per_atom": 23, "magnetic_order": "none"}, "notes_on_the_results": {"notes": ["The bands are r²SCAN's, corrected by a fit to HSE06's own levels at 61 k-points. Near the edges the fit misses a point that is left out of it by about 3 meV, on average.", "The bands have a gap of 5.20 eV, against a gap of 4.12 eV in r²SCAN with spin–orbit coupling.", "Within 0.3 eV of their bottom, the conduction bands have minima at the zone-boundary point k = (1, 0, 0) (one valley) and at a point near k = (1, 0.3, −0.5) (2 valleys, 0.29 eV higher). Here k is in the reciprocal axes of the conventional cell. Valleys with a barrier of under 15 meV between them count as one.", "The highest power factor is sought among the dopings of 10¹⁷ to 10²¹ per cm³ that give the coefficient the carriers' own sign, and leave the Fermi level within 0.5 eV of the gap. At 600 and 900 K it is still rising at one of those limits.", "The remaining notes are on the crystal's structure and ground state.", "The crystal lies 23 meV per atom above another structure of this formula, a measured one (COD 1530911) in space group P2_1/c."]}, "run_times": {"this_property": ["r²SCAN+SOC single point with band energies, 6 runs (9 atoms, 72 k-points): from 6 s (bands at 13 k-points) to 18 s (bands at 121 k-points) on 16 vCPUs (AMD EPYC), summing to 80 s.", "Gaussian-process model of a hybrid's correction to the bands, 3 runs: 2 s each on 4 vCPUs (AMD EPYC), summing to 6 s.", "HSE06+SOC single point with band energies, 2 runs (9 atoms, 36 k-points, light settings): 45 s (bands at 20 k-points) and 50 s (bands at 28 k-points) on 16 vCPUs (AMD EPYC).", "BoltzTraP2, band interpolation and Boltzmann transport (9 atoms, 11 bands, 402 irreducible k-points): 9 s on 4 vCPUs (AMD EPYC).", "BoltzTraP2, band interpolation and search for valleys (9 atoms, 11 bands, 402 irreducible k-points): 7 s on 4 vCPUs (AMD EPYC).", "Together these used 48 vCPU-minutes."]}}